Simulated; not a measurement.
{"material": "amorphous As₂₇Ge₂₃Te₃₆Se₁₄", "family": "selector and phase-change alloys", "design": {"base": "Te", "second": "Ge", "second_percent": 23, "third": "Se", "third_percent": 14, "fourth": "As", "fourth_percent": 27}, "nominal_atomic_percent": {"As": 27.0, "Ge": 23.0, "Se": 14.0, "Te": 36.0}, "method": "One cell of this glass, which learned potentials quenched from the melt and DFT then relaxed. One cell's values scatter about the glass's. The melts were cooled under a load, which was chosen to bring six trial glasses near their measured densities. So fast a quench leaves more disorder than a real glass has, and the composition may really crystallise or unmix. VASP then calculated the cells in r²SCAN+rVV10 at one k-point, without spin. A cell counts as relaxed if no force is over 0.15 eV/Å. A learned potential proposes how the ions follow a strain or a field, and directions in which it slides are pinned. That can leave one cell's modulus a fifth too high. The moduli are Voigt's averages, an upper bound. Neighbours are counted within 0.4 Å of the sum of their covalent radii but not across four-membered rings, and their means are over the atoms. The mean bond length averages each kind of bond's median. The formation energy is from the elements' crystals and molecules, whose runs had their own cutoff and k-meshes, with no correction. The electrons' responses are plain r²SCAN's. The spectrum is of independent electrons on a finer mesh, with the empty bands raised by HSE06's shift. Tauc's line is fitted where α is 100,000 to 400,000 per cm. The index is at 1550 nm, from that spectrum alone. The index leaves out the defects' absorption, below the Tauc gap or under 0.25 eV in r²SCAN. A nearly gapless cell's index can be a fifth from the others'.", "check_against_measurements": {"summary": "Against measurements on chalcogenide films and glasses, this method's mean error, and its root-mean-square error in a change, were: density 3% low and 4% (32 cases, and 1 with no value); Young's modulus 14% low and 20% (32 cases); index 7% high and 11% (18 cases); dielectric constant κ 4% high and 24% (8 cases, and 2 with no value); Tauc gap 22% low and 29% (27 cases). Over amorphous materials of all sorts, they were 1% high and 2% for 50 bond lengths, and 1% high and 13% for 53 coordination numbers. Between like materials the Tauc gap did no better than predicting no change. There were too few cases to judge dielectric constant κ. No formation energy or thermal conductivity was compared.", "properties": {"density": {"bar": "met", "least_change_taken_as_resolved": "10%"}, "Young's modulus": {"bar": "missed, with an error in a change of 20%, against a bar of 13% and 44% for predicting no change", "least_change_taken_as_resolved": "22%"}, "refractive index": {"bar": "missed, with an error in a change of 11%, against a bar of 3.5% and 22% for predicting no change", "least_change_taken_as_resolved": "13%"}, "mean bond length": {"bar": "missed, with an error in a change of 2.7% among films, against a bar of 2% and 22% for predicting no change", "least_change_taken_as_resolved": "4%"}, "mean coordination number": {"bar": "missed, with an error in a change of 13% (15% among films), against a bar of 10% and 69% for predicting no change", "least_change_taken_as_resolved": "17%"}}, "failed": {"Tauc gap, between like materials": "an error in a change of 29%, against a bar of 9% and 24% for predicting no change"}}, "atoms_in_the_cell": {"As": 28, "Ge": 24, "Se": 14, "Te": 37}, "density_g_per_cm3": 5.09, "youngs_modulus_gpa": 23.353, "mean_coordination": 2.738, "mean_bond_length_angstrom": 2.562, "formation_energy_ev_per_atom": 0.026, "refractive_index": 4.016, "tauc_gap_ev": 0.607, "bulk_modulus_gpa": 18.543, "shear_modulus_gpa": 9.051, "hse06_gap_between_levels_at_gamma_ev": 0.257, "failures": ["It gave no response to a field. Its gap in r²SCAN is under 0.25 eV, which is too narrow for a finite field."], "structure_from_the_learned_potential": {"cubic_cell_side_angstrom": 14.648, "positions_angstrom": {"As": [[3.062, 12.373, 5.084], [3.318, 1.446, 2.661], [8.433, 7.378, 1.865], [1.966, 4.939, 13.207], [11.509, 5.602, 0.582], [12.488, 10.144, 12.139], [4.988, 3.048, 12.284], [11.034, 6.023, 9.034], [13.92, 5.121, 7.595], [4.467, 3.208, 5.89], [6.491, 8.6, 2.753], [1.169, 1.937, 8.672], [12.036, 4.136, 4.19], [6.63, 3.779, 8.68], [3.251, 13.934, 7.203], [12.341, 12.358, 7.385], [1.0, 11.296, 9.237], [7.549, 5.241, 1.019], [10.033, 0.16, 11.746], [0.321, 6.522, 14.258], [3.351, 12.09, 8.837], [12.444, 0.487, 12.301], [6.921, 1.554, 12.139], [3.152, 3.648, 3.808], [13.306, 1.925, 1.334], [3.839, 1.06, 13.291], [9.188, 11.112, 2.522], [10.18, 2.067, 10.049]], "Ge": [[2.154, 8.158, 14.267], [13.971, 12.091, 12.202], [13.085, 4.323, 1.978], [12.468, 14.629, 6.035], [1.154, 3.739, 6.987], [1.158, 11.861, 1.098], [5.779, 6.654, 5.828], [8.903, 6.6, 10.132], [10.142, 10.255, 0.34], [5.89, 4.411, 2.685], [9.688, 4.022, 1.249], [5.094, 12.348, 1.393], [1.712, 9.27, 12.103], [8.039, 3.141, 10.626], [11.899, 2.224, 13.949], [7.414, 12.202, 13.576], [11.205, 11.256, 3.964], [3.941, 6.619, 10.843], [5.122, 12.838, 3.834], [6.12, 10.234, 6.303], [12.533, 3.103, 6.834], [9.42, 0.341, 8.451], [6.066, 14.551, 10.48], [12.082, 7.734, 5.448]], "Se": [[9.551, 2.145, 14.414], [1.056, 2.811, 4.783], [0.958, 0.027, 7.146], [10.526, 11.221, 6.236], [10.037, 0.464, 6.182], [8.413, 5.098, 11.943], [9.765, 11.948, 13.361], [13.0, 13.458, 13.922], [10.304, 2.747, 3.249], [6.944, 12.193, 5.179], [3.504, 9.073, 10.619], [3.125, 13.352, 0.641], [0.782, 2.528, 0.359], [1.595, 11.562, 12.746]], "Te": [[14.092, 8.297, 11.182], [6.911, 14.143, 0.651], [4.39, 2.731, 0.65], [8.75, 8.232, 13.98], [3.526, 9.876, 5.77], [2.416, 9.558, 1.775], [3.415, 14.393, 10.206], [9.206, 9.01, 10.901], [12.313, 4.56, 12.957], [6.663, 6.491, 8.71], [4.296, 3.384, 9.779], [9.469, 13.699, 2.204], [0.866, 12.742, 3.741], [7.738, 8.414, 5.166], [0.654, 5.698, 2.058], [13.008, 9.452, 3.695], [3.217, 5.341, 6.968], [13.313, 2.315, 9.373], [10.114, 4.143, 7.497], [7.002, 9.973, 8.668], [1.264, 1.263, 12.799], [14.599, 11.06, 6.814], [6.875, 4.24, 5.225], [10.433, 6.181, 4.118], [6.4, 12.076, 11.212], [14.389, 6.592, 5.501], [1.356, 5.571, 10.747], [14.356, 13.444, 9.988], [6.841, 0.278, 8.046], [6.056, 10.266, 0.099], [5.55, 0.744, 3.92], [10.247, 12.974, 9.859], [12.287, 13.579, 3.432], [10.96, 8.383, 7.749], [4.137, 6.538, 13.719], [4.625, 6.754, 3.07], [12.681, 9.694, 0.089]]}}, "structure_relaxed_by_dft": {"cubic_cell_side_angstrom": 14.665, "positions_angstrom": {"As": [[3.131, 12.368, 5.12], [3.346, 1.41, 2.601], [8.51, 7.46, 1.948], [2.016, 4.982, 13.239], [11.482, 5.643, 0.592], [12.543, 10.175, 12.17], [4.914, 3.143, 12.248], [11.098, 5.891, 9.069], [13.9, 5.019, 7.527], [4.413, 3.177, 5.859], [6.58, 8.749, 2.868], [1.202, 1.851, 8.588], [11.999, 4.078, 4.189], [6.58, 3.707, 8.625], [3.265, 13.972, 7.165], [12.318, 12.371, 7.506], [0.997, 11.293, 9.194], [7.561, 5.376, 1.05], [9.918, 0.151, 11.764], [0.361, 6.565, 14.278], [3.384, 12.122, 8.77], [12.346, 0.494, 12.261], [6.821, 1.601, 12.175], [3.115, 3.634, 3.756], [13.32, 1.941, 1.294], [3.85, 1.081, 13.223], [9.244, 11.165, 2.544], [10.119, 2.052, 10.044]], "Ge": [[2.224, 8.195, 14.295], [14.008, 12.119, 12.234], [13.061, 4.333, 1.974], [12.329, 0.072, 6.175], [1.14, 3.662, 6.904], [1.233, 11.978, 1.006], [5.75, 6.648, 5.871], [8.944, 6.494, 10.123], [10.208, 10.273, 0.35], [5.831, 4.569, 2.642], [9.653, 4.06, 1.248], [5.115, 12.227, 1.387], [1.765, 9.323, 12.145], [7.966, 3.1, 10.601], [11.887, 2.253, 13.941], [7.475, 12.1, 13.604], [11.249, 11.361, 4.043], [3.975, 6.659, 10.786], [5.182, 12.762, 3.829], [6.233, 10.24, 6.439], [12.509, 2.977, 6.84], [9.3, 0.35, 8.45], [5.947, 14.577, 10.561], [12.175, 7.777, 5.557]], "Se": [[9.524, 2.179, 14.432], [1.024, 2.758, 4.691], [0.932, 14.648, 7.049], [10.509, 11.274, 6.294], [9.886, 0.446, 6.162], [8.358, 5.042, 11.929], [9.823, 11.899, 13.3], [12.992, 13.509, 13.907], [10.228, 2.763, 3.25], [7.015, 12.163, 5.183], [3.531, 9.094, 10.612], [3.255, 13.429, 0.619], [0.761, 2.64, 0.328], [1.646, 11.658, 12.744]], "Te": [[14.168, 8.408, 11.143], [6.984, 14.033, 0.647], [4.481, 2.697, 0.638], [8.773, 8.235, 14.042], [3.548, 9.926, 6.002], [2.512, 9.688, 1.739], [3.32, 14.383, 10.253], [9.297, 8.909, 10.928], [12.253, 4.618, 12.973], [6.723, 6.449, 8.674], [4.241, 3.38, 9.745], [9.571, 13.73, 2.155], [1.03, 12.817, 3.687], [7.769, 8.353, 5.273], [0.616, 5.714, 2.064], [13.08, 9.554, 3.818], [3.169, 5.335, 6.893], [13.387, 2.219, 9.334], [10.109, 4.08, 7.457], [7.225, 9.998, 8.791], [1.261, 1.203, 12.89], [14.499, 11.005, 6.838], [6.805, 4.232, 5.18], [10.547, 6.252, 4.133], [6.222, 12.101, 11.36], [14.535, 6.697, 5.627], [1.398, 5.584, 10.773], [14.277, 13.411, 9.96], [6.724, 0.287, 8.091], [6.108, 10.134, 0.062], [5.55, 0.673, 3.847], [10.132, 12.994, 9.867], [12.352, 13.706, 3.564], [11.03, 8.322, 7.909], [4.208, 6.577, 13.657], [4.662, 6.938, 3.036], [12.741, 9.646, 0.104]]}}, "run_times": ["melt and quench on a learned NEP in LAMMPS, and an anneal on PET-MAD-S 1.6, 6 runs (97 to 103 atoms): 949 to 1,176 s each on 4 vCPUs (AMD EPYC).", "r²SCAN+rVV10 relaxation in VASP, 6 runs (97 to 103 atoms): 296 to 620 s each on 16 vCPUs (AMD EPYC, Intel Xeon).", "r²SCAN response to a field in VASP, 3 runs (97 to 103 atoms): 1,101 to 1,966 s each on 16 vCPUs (AMD EPYC, Intel Xeon).", "r²SCAN+rVV10 force constants in VASP, 3 runs (97 to 103 atoms): 443 to 1,012 s each on 16 vCPUs (AMD EPYC, Intel Xeon).", "r²SCAN+rVV10 elastic constants in VASP, 6 runs (97 to 103 atoms): 611 to 1,715 s each on 16 vCPUs (AMD EPYC).", "HSE06 levels in VASP, 4 runs (97 to 103 atoms): 135 to 239 s each on 16 vCPUs (AMD EPYC, Intel Xeon).", "r²SCAN optical spectrum in VASP, 4 runs (97 to 103 atoms): 422 to 830 s each on 16 vCPUs (AMD EPYC).", "r²SCAN response to a field in VASP, with no result: 95 s on 16 vCPUs (AMD EPYC)."]}